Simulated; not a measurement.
{"material": "amorphous SiO₂/largely crystalline HfO₂ with an oxide layer of 75% Al and 25% Ge", "family": "dipole layers between amorphous silica and largely crystalline hafnia", "design": {"dopant": "Ge", "codopant": "Al", "share": 75}, "added_cations_1e14_per_cm2": {"Al": 5.44, "Ge": 1.81}, "method": "Learned potentials made this structure. NEP89 quenched the two films, and PET-MAD relaxed them, and then, with every mass set to 25 u, melted the middle of the stack at 5000 K, held it at 3200 K for 4.5 ps, cooled it to 1400 K in 9 ps and then to 100 K, and relaxed it. r²SCAN at 500 eV (PAW, Γ point, dipole correction) then relaxed it for up to 12 steps, towards 0.12 eV/Å. Atoms tagged 0 stayed where the potentials put them, and those tagged 2 moved as one body. The undoped stacks' and crystalline oxides' values were calculated beforehand in the DFT code, with the same PAW files. A threshold shift is the vacuum step of a blank, which is the same stack with a layer of HfO₂, less this stack's.", "check_against_measurements": "This method missed its check: for six elements, differences between mean shifts were 0.32 V off, where 0.25 was allowed and predicting no change gives 0.44. That supports a large change's direction, and not its size. The other quantities are unchecked. Measured with Al alone, in other stacks: +40 mV for each 10¹⁴/cm² (Suarez-Segovia et al., IEEE Electron Device Letters), and +0.12 V for 0.56 nm of its oxide (Zheng et al., IEEE Transactions on Electron Devices, 2022). No measured shift was compared for Ge.", "limits": "There is no silicon channel, gate metal or fixed charge, and the layer was put at the interface by hand. The potentials have no explicit long-range electrostatics. PET-MAD's energies favour large dipoles more than r²SCAN's do, so it probably exaggerates differences between layers. The slab's free faces can set its gap. The melt's height is fixed by an assumed volume for each oxide, which the added thickness mostly repeats.", "note": "This is one small glass. Its step scatters from glass to glass by 0.6 to 1.2 V, depending on the layer, so only the mean of many is a prediction. A state's shares are as the DFT code divides it among the atoms, and another division would give other shares.", "zero_of_the_shifts": "The blank only adds HfO₂ to HfO₂, which should shift nothing, yet its vacuum step lies 0.26 ± 0.05 V from that of the stack with no layer, for an unknown cause. So the zero of these shifts is unsure by about that much, and those from the blank were mostly more negative than the measured ones.", "threshold_shift_of_all_cells_V": {"mean": 0.224, "standard_error": 0.083, "cells": 125, "mean_from_the_stack_with_no_layer": 0.476}, "r2SCAN": {"vacuum_step_hafnia_less_silica_eV": -2.571, "slab_gap_eV": 2.937, "highest_filled_state_shares": {"O": 0.95, "Si": 0.03, "Hf": 0.0, "Ge": 0.0, "Al": 0.01}, "lowest_empty_state_shares": {"O": 0.44, "Si": 0.0, "Hf": 0.53, "Ge": 0.03, "Al": 0.0}, "threshold_shift_V": 1.687, "largest_force_left_eV_per_angstrom": 0.101, "dopants": {"Al": {"effective_coordination_number": 4.05, "oxygen_bond_angstrom": 1.775, "share_of_its_oxygens_on_Si": 0.62, "share_of_its_oxygens_on_Hf": 0.48}, "Ge": {"effective_coordination_number": 3.9, "oxygen_bond_angstrom": 1.759, "share_of_its_oxygens_on_Si": 0.0, "share_of_its_oxygens_on_Hf": 1.0}}, "Si_O_Si_bridges": 42, "oxygens_on_one_Si": 13, "O_O_bonds": 0}, "structure_from_the_learned_potentials": {"cell_angstrom": [10.5, 10.5, 29.0], "elements": "O Si O O O O Si O O O Si O O Si O O Si Si Si O O Si O O O Si Si O Si O O O Si O O Si Si O O Si O Si O Si O O O O Si Si O O Si O O Si O O Si O O O O O O O Si O O O Si O O O Hf O O O O O Hf O O Hf O O Hf O O O Hf O O O Hf O O O Hf O Hf O O O O O O O O O O O Hf O O Hf Hf Hf O O Hf O O Hf Hf Hf Hf Hf Hf Hf O O O Hf Hf Hf O O O O O O Hf O O Ge O O O Al O O O Al Al Ge O O Al Al O O Al O O", "tags": "010010001011001101110100101100110100100110001000000100100001011101101111112212221112112212212112212111222112122222112122222121222111111121111212111111111111111111111", "positions_angstrom": [[7.891, 5.193, 6.595], [9.404, 1.954, 10.776], [6.822, 0.282, 8.324], [1.609, 0.13, 8.275], [1.975, 1.187, 10.54], [0.536, 1.276, 6.153], [8.693, 3.921, 7.259], [8.406, 7.182, 8.296], [4.345, 0.422, 14.435], [0.491, 7.145, 8.188], [8.864, 4.67, 10.348], [7.899, 1.773, 10.138], [2.058, 3.404, 5.645], [9.74, 7.282, 9.235], [9.595, 6.08, 10.31], [6.737, 8.751, 10.317], [4.563, 2.6, 8.533], [1.915, 5.945, 11.951], [2.569, 7.145, 14.446], [7.37, 4.683, 10.879], [5.439, 8.671, 8.028], [10.292, 8.289, 11.884], [3.94, 5.146, 5.506], [1.858, 6.798, 5.915], [5.004, 5.352, 9.914], [4.308, 0.776, 6.205], [5.93, 5.22, 11.267], [0.622, 6.894, 12.081], [6.03, 9.64, 9.178], [7.02, 7.79, 6.122], [6.252, 6.733, 11.887], [4.522, 1.743, 12.147], [7.302, 1.797, 8.591], [10.0, 8.516, 10.251], [4.41, 7.724, 5.76], [0.564, 7.515, 6.592], [5.582, 8.077, 11.263], [9.622, 7.086, 5.964], [4.414, 2.258, 5.456], [3.808, 0.954, 10.869], [10.049, 1.164, 11.994], [1.221, 1.483, 9.077], [6.127, 2.892, 8.631], [3.434, 6.524, 6.242], [3.296, 6.181, 15.672], [3.928, 3.719, 7.579], [5.436, 10.142, 5.847], [4.317, 1.161, 7.796], [8.194, 6.815, 6.716], [3.628, 3.622, 5.99], [8.135, 2.38, 7.307], [3.036, 6.612, 12.971], [0.884, 2.815, 6.574], [3.536, 6.479, 7.852], [10.175, 1.552, 9.397], [1.424, 10.497, 6.653], [8.848, 4.271, 8.82], [2.868, 0.084, 5.917], [5.616, 8.594, 6.411], [9.649, 3.53, 11.154], [0.703, 9.109, 6.334], [5.302, 4.41, 12.447], [1.682, 4.481, 12.584], [4.851, 10.424, 10.073], [10.112, 3.799, 6.486], [3.905, 2.375, 9.943], [3.778, 6.372, 9.521], [1.507, 2.741, 8.09], [4.289, 7.74, 10.325], [8.821, 8.272, 12.618], [3.786, 1.621, 13.567], [2.46, 5.931, 10.388], [1.608, 3.781, 15.552], [2.989, 8.111, 18.746], [10.02, 0.644, 22.015], [8.273, 10.028, 21.728], [6.343, 5.814, 19.966], [6.521, 9.706, 23.539], [8.272, 7.304, 21.536], [8.268, 2.054, 21.528], [7.835, 1.397, 15.295], [2.831, 5.959, 20.009], [1.089, 6.739, 14.936], [4.77, 8.558, 23.117], [9.876, 0.946, 19.848], [9.656, 2.09, 15.351], [1.269, 8.56, 23.12], [1.269, 4.781, 21.73], [6.992, 3.421, 19.552], [4.77, 10.028, 21.725], [8.269, 3.305, 23.114], [5.759, 7.682, 17.916], [8.27, 4.779, 21.728], [1.248, 2.463, 18.297], [8.078, 1.766, 19.164], [3.021, 2.013, 23.484], [3.024, 7.264, 23.493], [5.017, 10.272, 17.581], [6.52, 5.893, 22.019], [3.181, 0.507, 19.722], [10.499, 3.135, 16.705], [3.11, 10.284, 12.017], [4.768, 4.78, 21.729], [6.517, 7.265, 23.487], [6.519, 2.013, 23.482], [10.403, 7.483, 17.427], [0.361, 0.052, 17.314], [4.766, 7.305, 21.533], [7.959, 5.957, 17.658], [4.768, 2.054, 21.528], [10.016, 2.012, 23.487], [1.269, 10.029, 21.727], [3.019, 0.644, 22.013], [1.266, 7.307, 21.538], [5.985, 4.972, 15.22], [4.973, 3.929, 19.532], [8.271, 8.557, 23.119], [8.246, 5.06, 19.299], [3.018, 9.706, 23.54], [1.266, 2.056, 21.53], [4.768, 3.305, 23.114], [10.022, 9.704, 23.543], [10.017, 7.262, 23.496], [1.184, 0.573, 19.085], [10.019, 5.895, 22.022], [1.45, 4.116, 19.543], [1.268, 3.307, 23.116], [6.522, 0.642, 22.012], [3.018, 5.895, 22.021], [6.48, 9.235, 16.845], [7.426, 9.94, 14.996], [0.392, 9.044, 19.367], [6.38, 0.682, 19.824], [5.198, 6.254, 16.334], [1.311, 7.201, 19.196], [4.577, 7.078, 19.364], [6.519, 4.453, 23.542], [5.783, 7.955, 15.392], [0.71, 9.416, 12.505], [10.213, 5.675, 19.892], [3.12, 3.457, 20.073], [10.019, 4.452, 23.544], [7.367, 8.209, 13.886], [3.018, 4.453, 23.544], [1.566, 5.373, 17.946], [4.792, 0.821, 18.931], [8.38, 7.296, 15.234], [4.8, 2.422, 18.3], [6.685, 2.5, 14.301], [5.565, 3.793, 14.017], [3.887, 3.119, 14.271], [2.081, 1.72, 13.396], [3.039, 8.641, 14.55], [3.957, 9.542, 13.416], [1.241, 0.52, 12.153], [9.936, 9.14, 17.833], [4.602, 5.369, 18.155], [9.3, 3.411, 18.486], [2.105, 3.464, 13.886], [1.472, 5.501, 16.123], [5.458, 8.89, 12.684], [7.6, 1.372, 17.264], [9.172, 6.458, 16.492], [8.233, 9.252, 17.853], [10.114, 5.021, 16.26]]}, "structure_after_r2SCAN": {"cell_angstrom": [10.5, 10.5, 29.0], "elements": "O Si O O O O Si O O O Si O O Si O O Si Si Si O O Si O O O Si Si O Si O O O Si O O Si Si O O Si O Si O Si O O O O Si Si O O Si O O Si O O Si O O O O O O O Si O O O Si O O O Hf O O O O O Hf O O Hf O O Hf O O O Hf O O O Hf O O O Hf O Hf O O O O O O O O O O O Hf O O Hf Hf Hf O O Hf O O Hf Hf Hf Hf Hf Hf Hf O O O Hf Hf Hf O O O O O O Hf O O Ge O O O Al O O O Al Al Ge O O Al Al O O Al O O", "tags": "010010001011001101110100101100110100100110001000000100100001011101101111112212221112112212212112212111222112122222112122222121222111111121111212111111111111111111111", "positions_angstrom": [[7.891, 5.193, 6.595], [9.393, 1.951, 10.758], [6.822, 0.282, 8.324], [1.609, 0.13, 8.275], [1.964, 1.183, 10.538], [0.536, 1.276, 6.153], [8.693, 3.921, 7.259], [8.406, 7.182, 8.296], [4.253, 0.322, 14.425], [0.491, 7.145, 8.188], [8.85, 4.672, 10.345], [7.887, 1.77, 10.138], [2.058, 3.404, 5.645], [9.74, 7.282, 9.235], [9.581, 6.082, 10.307], [6.69, 8.716, 10.319], [4.563, 2.6, 8.533], [1.887, 5.91, 11.885], [2.471, 7.06, 14.396], [7.366, 4.716, 10.917], [5.439, 8.671, 8.028], [10.256, 8.262, 11.86], [3.94, 5.146, 5.506], [1.858, 6.798, 5.915], [5.034, 5.395, 9.834], [4.308, 0.776, 6.205], [5.897, 5.229, 11.208], [0.611, 6.878, 12.019], [6.03, 9.64, 9.178], [7.02, 7.79, 6.122], [6.164, 6.751, 11.877], [4.459, 1.68, 12.155], [7.302, 1.797, 8.591], [10.0, 8.531, 10.231], [4.41, 7.724, 5.76], [0.564, 7.515, 6.592], [5.461, 8.084, 11.199], [9.622, 7.086, 5.964], [4.414, 2.258, 5.456], [3.768, 0.931, 10.846], [10.024, 1.135, 11.961], [1.221, 1.483, 9.077], [6.127, 2.892, 8.631], [3.434, 6.524, 6.242], [3.174, 6.036, 15.542], [3.928, 3.719, 7.579], [5.436, 10.142, 5.847], [4.317, 1.161, 7.796], [8.194, 6.815, 6.716], [3.628, 3.622, 5.99], [8.135, 2.38, 7.307], [2.989, 6.595, 12.907], [0.884, 2.815, 6.574], [3.536, 6.479, 7.852], [10.172, 1.56, 9.386], [1.424, 10.497, 6.653], [8.848, 4.271, 8.82], [2.868, 0.084, 5.917], [5.616, 8.594, 6.411], [9.618, 3.523, 11.158], [0.703, 9.109, 6.334], [5.167, 4.407, 12.321], [1.638, 4.445, 12.514], [4.831, 10.39, 10.082], [10.112, 3.799, 6.486], [3.906, 2.361, 9.945], [3.744, 6.345, 9.477], [1.507, 2.741, 8.09], [4.184, 7.728, 10.286], [8.761, 8.214, 12.522], [3.697, 1.529, 13.558], [2.448, 5.85, 10.338], [1.354, 3.656, 15.391], [2.483, 7.988, 18.497], [9.537, 0.505, 21.735], [7.79, 9.889, 21.448], [5.908, 5.659, 19.702], [6.038, 9.567, 23.26], [7.788, 7.165, 21.256], [7.785, 1.915, 21.248], [7.548, 1.199, 15.034], [2.361, 5.82, 19.746], [0.959, 6.677, 14.816], [4.287, 8.419, 22.837], [9.388, 0.782, 19.564], [9.355, 1.894, 15.191], [0.786, 8.421, 22.84], [0.786, 4.642, 21.45], [6.522, 3.25, 19.259], [4.286, 9.89, 21.445], [7.786, 3.166, 22.834], [5.349, 7.664, 17.741], [7.787, 4.64, 21.448], [0.782, 2.278, 18.099], [7.6, 1.588, 18.84], [2.538, 1.874, 23.204], [2.541, 7.125, 23.213], [4.456, 10.124, 17.326], [6.037, 5.754, 21.739], [2.692, 0.381, 19.476], [10.184, 3.01, 16.461], [3.033, 10.239, 11.992], [4.284, 4.642, 21.449], [6.034, 7.126, 23.208], [6.036, 1.874, 23.202], [9.915, 7.269, 17.211], [-0.066, -0.194, 17.056], [4.283, 7.166, 21.253], [7.42, 5.763, 17.336], [4.284, 1.915, 21.248], [9.533, 1.873, 23.207], [0.786, 9.89, 21.448], [2.536, 0.505, 21.733], [0.783, 7.168, 21.258], [5.908, 4.802, 15.09], [4.514, 3.802, 19.265], [7.788, 8.418, 22.839], [7.764, 4.872, 19.003], [2.535, 9.567, 23.26], [0.783, 1.918, 21.25], [4.285, 3.166, 22.834], [9.538, 9.565, 23.264], [9.534, 7.123, 23.216], [0.699, 0.355, 18.818], [9.536, 5.756, 21.742], [0.998, 3.935, 19.322], [0.785, 3.168, 22.836], [6.038, 0.503, 21.732], [2.535, 5.756, 21.741], [6.028, 9.22, 16.576], [7.182, 9.76, 14.773], [-0.133, 8.85, 19.143], [5.886, 0.545, 19.54], [5.108, 6.098, 16.185], [0.835, 7.038, 18.944], [4.105, 6.982, 19.073], [6.036, 4.314, 23.262], [5.572, 7.799, 15.201], [0.64, 9.383, 12.541], [9.712, 5.488, 19.618], [2.67, 3.324, 19.842], [9.536, 4.314, 23.264], [7.188, 8.038, 13.626], [2.535, 4.314, 23.264], [1.127, 5.185, 17.722], [4.287, 0.694, 18.65], [8.107, 7.006, 14.916], [4.31, 2.305, 18.035], [6.495, 2.361, 14.022], [5.428, 3.71, 13.849], [3.775, 3.05, 14.22], [2.001, 1.634, 13.369], [2.899, 8.57, 14.538], [3.816, 9.45, 13.387], [1.192, 0.461, 12.122], [9.454, 8.935, 17.58], [4.196, 5.268, 17.923], [8.794, 3.226, 18.142], [2.015, 3.386, 13.784], [1.171, 5.367, 15.925], [5.31, 8.878, 12.611], [7.056, 1.088, 16.967], [8.747, 6.219, 16.249], [7.759, 9.071, 17.625], [9.774, 4.869, 15.974]]}, "run_times": ["melt and quench of 2 cells with the learned potential PET-MAD, 64 runs (165 atoms): 2,256 to 6,742 s each on 4 vCPUs (AMD EPYC, Intel Xeon).", "r²SCAN relaxation, 128 runs (165 atoms): 96 to 715 s each on 16 vCPUs (AMD EPYC, Intel Xeon).", "HSE06 single point, 4 runs (165 atoms): 383 to 537 s each on 16 vCPUs (AMD EPYC)."]}